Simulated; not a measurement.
{"film": "amorphous InGaZnO₄ (cooled at 3 K/ps)", "defect": "an oxygen vacancy", "method": "Plane-wave PAW DFT in VASP 6.6.1, with the potentials In_d, Ga_d_GW, Zn, O and H, at 450 eV, in a periodic amorphous cell of about 72 metal atoms, made self-consistent at the one k-point (¼, ¼, ¼). Each run begins with a rough one in PBEsol, which in a charged cell gives a BRMIX warning, as it starts from neutral atoms. Every run is a single point at a structure that r²SCAN relaxed in our DFT code, in a cell that a learned potential had quenched. A defect's structure is a minimum from a search about one site. It needn't be the lowest there, nor its charge the stable one. The cell has one defect for about 100 O, and a uniform background cancels any charge. Its O are matched to the perfect film's by the least movement, which also names any vacant site, and a distance from the defect is from the nearest of that site and its H. The O K edge is the absorption of X-rays by one O's 1s electron, in the dipole approximation, as the mean of three polarisations. The cell is made self-consistent, without spin, with a whole 1s electron or half of one taken from that O and from the cell, in the meta-GGA r²SCAN or LAK. With that density held, the empty levels are found at four special k-points. A line's energy is its level, plus the cost in total energy of the whole hole in the same functional, plus one constant for each method, which puts crystalline ZnO's highest peak at 537.6 eV, the median of seven published spectra, which span 1.1 eV. Lines are Gaussians, 1 eV wide at half height, and there are no vibrations or excitations of a second electron. Everything is for 528 to 548 eV. The edge is where the cross-section first reaches 0.25 Mb, the mean energy is weighted by it, and a peak is a maximum that stands out by 3% of the highest. An initial-state shift is the depth of r²SCAN's 1s level with no hole, less the mean in the perfect cell. For that, the levels of the half of the atoms that lie furthest from the defect are aligned with the perfect cell's. The O is the hydroxyl's, or at a vacancy the one within 4 Å whose level the vacancy changes most, up or down. It's compared with the O at the same site of the perfect film. A film's spectrum would be the mean over all its O. The initial-state shifts aren't corrected for the charged defect's periodic images or background. In, Ga and Zn count as bonded to O within 2.65, 2.35 and 2.5 Å, and to H within 2.45, 2.2 and 2.25, and H to O within 1.3.", "film's_making": "The film is modelled by 8 cubic, periodic and stoichiometric cells of 168 atoms, with no surface and no hydrogen of their own. A learned potential cooled each from a melt, at 3 K/ps from 1,900 to 700 K, at no pressure. r²SCAN relaxed the cells to zero pressure, though a cube keeps a shear stress of about 1 GPa, and aged them: it put a vacancy (neutral, and +2) or a proton at each O, or a hydride beside each metal atom, relaxed, undid that and relaxed again, and kept any form that was over 0.04 eV lower with no O–O or metal–metal bond. A wider search can still find lower ones. A sputtered or ALD film isn't made so, and its structure may differ.", "known_errors": "At three sites in r²SCAN with a whole hole, a 3×3×3 mesh in place of the four k-points changed the cross-section by 1% on average, and moved the edge and peaks by at most 0.1 eV, though a faint peak can come or go. No larger cell was tried, and no second code has repeated a spectrum.", "lab_check": "Six measured peaks of crystalline β-Ga₂O₃, In₂O₃ and Mg(OH)₂ were compared with our nearest ones. On the scale that we had fixed beforehand, from the highest peaks of ZnO and MgO, r²SCAN's with a whole hole were 1.0 eV off on average, or 30% of the peaks' spacing, which misses our bar of 15%. That matched different peaks of MgO, so after seeing the spectra we set the scale here on ZnO alone. On it the miss is 0.5 eV (15%) with a whole hole in either functional, which is no fresh test. Half a hole does as well on the oxides, but gives no separate first peak in the hydroxide. The heights weren't checked, and we found no measured spectrum of a film like these or of a defect.", "series": "O K edges: oxygen vacancies in amorphous InGaZnO₄ (cooled at 3 K/ps)", "cell": {"name": "cell 1, site 114", "atoms_with_no_defect": "In24 Ga24 Zn24 O96", "side_Å": 12.86, "film's_density_g/cm³": 5.88}, "charge": "+2", "metals_about_the_vacant_site_in_the_perfect_film": "InGa2Zn", "atoms_within_4_Å_of_the_defect_or_described_below,_by_their_numbers_in_this_cell,_xyz_in_Å": "the vacant site: 0.00 0.00 0.00; In 5: -0.31 -1.69 1.43; Zn 69: -0.67 -1.14 -1.98; O 122: -1.69 -0.23 1.81; Ga 44: -1.43 1.53 1.41; O 157: 0.81 0.37 -2.53; O 113: -1.30 2.36 -0.24; O 145: -1.46 -2.26 -0.36; Ga 33: 2.33 0.65 -1.46; O 87: 1.41 -0.75 2.40; O 109: 1.71 2.26 -0.81; In 15: -0.78 2.01 -2.19; O 163: 3.02 -0.55 -0.25; O 101: 0.01 2.16 2.31; O 160: 1.31 -2.81 0.67; O 152: -1.79 0.18 -2.69; Zn 63: 1.66 1.14 2.79; Ga 29: 2.82 -1.51 1.37; O 148: 0.35 -2.65 -2.48; In 21: 0.06 -3.90 -0.78", "about_this_form": ["A wider search in r²SCAN has since found a lower form at this site and charge."], "O": "atom 157", "is": "the most changed O within 4 Å", "neighbours_(and_how_many_O_each_metal_has)": "Ga at 1.88 Å (4 O), Ga at 1.94 Å (4 O), Zn at 2.18 Å (4 O), In at 2.31 Å (5 O)", "from_the_defect_Å": 2.68, "in_the_perfect_film": "Ga at 1.88 Å (4 O), Ga at 1.90 Å (4 O), In at 2.24 Å (5 O), Zn at 2.45 Å (5 O)", "moved_from_there_Å": 0.21, "initial-state_shift_in_r²SCAN_eV": 0.6, "of_which_the_change_from_the_perfect_film_eV": 0.63, "absorption_in_the_perfect_film": {"cross-section_in_Mb_at_every_0.5_eV_from_528_eV": {"r²SCAN, whole hole": "0.00 0.00 0.00 0.00 0.00 0.00 0.01 0.04 0.10 0.28 0.65 1.00 1.13 1.01 0.90 0.88 0.82 0.78 0.78 0.77 0.79 0.78 0.64 0.56 0.55 0.50 0.43 0.42 0.44 0.46 0.44 0.38 0.32 0.29 0.31 0.34 0.36 0.36 0.36 0.38 0.39", "r²SCAN, half a hole": "0.00 0.00 0.00 0.00 0.00 0.01 0.03 0.07 0.15 0.30 0.53 0.86 1.02 0.93 0.90 0.94 0.95 0.99 1.03 0.98 1.03 0.92 0.77 0.77 0.73 0.62 0.54 0.54 0.58 0.58 0.52 0.44 0.38 0.37 0.40 0.43 0.43 0.40 0.41 0.42 0.43", "LAK, whole hole": "0.00 0.00 0.00 0.00 0.00 0.00 0.01 0.04 0.11 0.31 0.68 0.99 1.08 0.95 0.87 0.84 0.79 0.77 0.75 0.72 0.73 0.74 0.62 0.53 0.54 0.49 0.42 0.40 0.42 0.44 0.43 0.37 0.32 0.29 0.30 0.34 0.36 0.36 0.36 0.38 0.39"}, "peaks_in_eV_(and_Mb)": {"r²SCAN, whole hole": "534.0 (1.13), 542.6 (0.46)", "r²SCAN, half a hole": "534.0 (1.02), 536.9 (1.04), 538.0 (1.03), 542.3 (0.59), 545.7 (0.44)", "LAK, whole hole": "533.9 (1.09), 542.6 (0.44)"}, "edge_eV": {"r²SCAN, whole hole": 532.43, "r²SCAN, half a hole": 532.36, "LAK, whole hole": 532.39}, "mean_energy_eV": {"r²SCAN, whole hole": 538.61, "r²SCAN, half a hole": 538.91, "LAK, whole hole": 538.62}}, "absorption_with_the_defect": {"cross-section_in_Mb_at_every_0.5_eV_from_528_eV": {"r²SCAN, whole hole": "0.00 0.00 0.00 0.00 0.00 0.00 0.01 0.03 0.10 0.28 0.63 0.95 1.12 1.24 1.13 0.92 0.79 0.76 0.72 0.70 0.74 0.78 0.72 0.62 0.54 0.48 0.43 0.39 0.36 0.37 0.41 0.40 0.36 0.31 0.30 0.31 0.33 0.34 0.41 0.46 0.48", "r²SCAN, half a hole": "0.00 0.00 0.00 0.00 0.00 0.01 0.03 0.07 0.17 0.32 0.52 0.72 0.95 1.10 1.19 1.15 1.04 0.98 0.91 0.90 0.94 0.96 0.87 0.80 0.73 0.64 0.56 0.48 0.47 0.51 0.52 0.48 0.41 0.38 0.37 0.36 0.36 0.42 0.48 0.53 0.51", "LAK, whole hole": "0.00 0.00 0.00 0.00 0.00 0.00 0.01 0.05 0.13 0.33 0.66 0.93 1.07 1.18 1.08 0.88 0.76 0.73 0.69 0.66 0.70 0.73 0.69 0.61 0.53 0.47 0.42 0.37 0.34 0.35 0.39 0.39 0.35 0.31 0.29 0.31 0.33 0.35 0.41 0.46 0.47"}, "peaks_in_eV_(and_Mb)": {"r²SCAN, whole hole": "534.5 (1.24), 538.4 (0.78), 543.2 (0.41)", "r²SCAN, half a hole": "535.1 (1.20), 538.3 (0.97), 542.8 (0.52)", "LAK, whole hole": "534.5 (1.18), 538.4 (0.73), 543.2 (0.39)"}, "edge_eV": {"r²SCAN, whole hole": 532.43, "r²SCAN, half a hole": 532.29, "LAK, whole hole": 532.33}, "mean_energy_eV": {"r²SCAN, whole hole": 538.59, "r²SCAN, half a hole": 538.87, "LAK, whole hole": 538.57}}, "change_from_the_perfect_film_eV": {"edge": {"r²SCAN, whole hole": 0.0, "r²SCAN, half a hole": -0.07, "LAK, whole hole": -0.06}, "mean energy": {"r²SCAN, whole hole": -0.02, "r²SCAN, half a hole": -0.04, "LAK, whole hole": -0.04}}, "run_times": ["r²SCAN ground state, with core levels and field gradients, in VASP, 2 runs (167 to 168 atoms): 471 to 1,144 s each on 16 vCPUs (Intel Xeon).", "r²SCAN single point with a core hole, and its absorption at that density, in VASP, 2 runs (167 to 168 atoms): 1,552 to 2,832 s each on 16 vCPUs (AMD EPYC, Intel Xeon).", "r²SCAN single point with half a core hole, and its absorption at that density, in VASP, 2 runs (167 to 168 atoms): 2,185 to 3,572 s each on 16 vCPUs (AMD EPYC, Intel Xeon).", "LAK single point with a core hole, and its absorption at that density, in VASP, 2 runs (167 to 168 atoms): 2,010 to 2,807 s each on 16 vCPUs (AMD EPYC, Intel Xeon).", "LAK ground state, with core levels and field gradients, in VASP, 2 runs (167 to 168 atoms): 669 to 740 s each on 16 vCPUs (Intel Xeon)."]}